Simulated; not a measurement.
{"material": "amorphous Si₀.₇In₀.₃O₁.₈₅ on monolayer MoS₂", "family": "amorphous insulators on monolayer channels", "design": {"channel": "MoS2", "host": "Si", "guest": "In", "share": 0.3, "nitrogen": 0}, "what": "one cell of amorphous Si₀.₇In₀.₃O₁.₈₅", "formula": "In12O74Si28", "method": "Quenched from the melt with the learned potential PET-MAD, which also gave the vibrations, and relaxed with its cell in r²SCAN (our DFT code). The gap with vibrations is from one snapshot, so its difference from the gap at rest is noisy. A gap is at Γ. It passes over one filled level for every 20 anions, and up to as many empty ones that are spread over fewer than ten atoms. The optical permittivity is from r²SCAN in VASP.", "check_against_measurements": {"summary": "This method failed its check, against 20 barriers for holes by photoemission on MoS₂ and WS₂ of one or more layers. A change of insulator was 1.31 eV off (root mean square), where 0.5 was allowed and predicting no change gives 1.28. The values were 1.0 eV off, and the worst, one each of TiO₂ and ZnO, 2.5 eV. Three changes of channel on silica were 0.95 eV off, against 0.57. Six conduction edges by internal photoemission were from 0.4 eV too low to 1.4 eV too high. These figures are from before hydrogen was tethered to the anions in the melt. The channel's gap, which the barrier for electrons subtracts, is unchecked, as are the density, the permittivity and the bonds.", "properties": {}}, "caveats": ["By our own rule, a cell is partly crystallised if its cations' strongest Bragg peak is over half a perfect crystal's. Glassy ones have 0.15 to 0.4 of it, and some lie between.", "The hybrid's gaps of these glasses can miss those of real films by about 2 eV either way. Silica's is 9.9 eV against a measured 8.9 (Afanas'ev and Stesmans, 2000)."], "quench_ps": 13.8, "partly_crystallised": false, "density_g_cm3": 3.154, "optical_permittivity_zz": 2.482, "gap_ev": {"r2scan": 3.234, "hse06": 4.359, "dielectric_dependent_pbe0": 6.659, "dielectric_dependent_pbe0_with_vibrations": 6.499}, "cations": {"In": {"anions_around": 5.083, "median_bond_angstrom": 2.155}, "Si": {"anions_around": 4.0, "median_bond_angstrom": 1.62}}, "largest_force_left_ev_angstrom": 0.049, "structure_from_learned_potential": {"lattice_angstrom": [[12.101, 0.0, 0.0], [0.0, 12.101, 0.0], [0.0, 0.0, 12.101]], "sites_fractional": [["In", 0.8591, 0.6742, 0.793], ["O", 0.5407, 0.993, 0.0627], ["O", 0.9373, 0.6321, 0.1231], ["O", 0.5922, 0.4338, 0.7283], ["O", 0.2306, 0.7924, 0.4785], ["O", 0.0245, 0.9797, 0.968], ["In", 0.8212, 0.7745, 0.0547], ["In", 0.0875, 0.7822, 0.1319], ["O", 0.9174, 0.3585, 0.6504], ["Si", 0.8605, 0.0157, 0.6659], ["O", 0.0983, 0.2419, 0.5933], ["O", 0.9238, 0.9676, 0.7699], ["Si", 0.3977, 0.2377, 0.9215], ["Si", 0.4251, 0.8507, 0.6826], ["O", 0.9062, 0.124, 0.0894], ["O", 0.7927, 0.6275, 0.9622], ["O", 0.7476, 0.944, 0.025], ["Si", 0.5844, 0.7172, 0.8404], ["O", 0.3994, 0.1337, 0.8361], ["O", 0.1514, 0.0113, 0.5842], ["Si", 0.7529, 0.7464, 0.3289], ["In", 0.2229, 0.7384, 0.8668], ["O", 0.8667, 0.2996, 0.4452], ["O", 0.9419, 0.8674, 0.1369], ["In", 0.0139, 0.5372, 0.9974], ["Si", 0.2435, 0.4347, 0.9392], ["O", 0.3513, 0.4998, 0.9843], ["O", 0.8175, 0.9133, 0.5941], ["O", 0.9925, 0.5618, 0.8177], ["O", 0.5338, 0.3825, 0.1577], ["O", 0.5621, 0.1641, 0.7015], ["O", 0.9463, 0.0914, 0.589], ["O", 0.2859, 0.3102, 0.9102], ["O", 0.7605, 0.089, 0.7072], ["Si", 0.502, 0.072, 0.7773], ["Si", 0.6086, 0.3735, 0.8431], ["O", 0.2058, 0.8574, 0.2347], ["O", 0.9555, 0.4779, 0.2843], ["O", 0.9099, 0.8014, 0.8977], ["Si", 0.9433, 0.6062, 0.2559], ["Si", 0.4212, 0.6128, 0.9948], ["O", 0.9081, 0.2004, 0.8575], ["Si", 0.099, 0.0749, 0.2885], ["O", 0.5943, 0.0183, 0.8615], ["O", 0.4304, 0.8223, 0.5534], ["O", 0.8652, 0.4279, 0.016], ["Si", 0.4662, 0.0891, 0.122], ["In", 0.8034, 0.4249, 0.3348], ["O", 0.111, 0.6917, 0.9933], ["O", 0.368, 0.0153, 0.1747], ["In", 0.8229, 0.9877, 0.1832], ["Si", 0.1114, 0.553, 0.746], ["Si", 0.0814, 0.1114, 0.6298], ["Si", 0.3617, 0.7992, 0.4422], ["O", 0.0747, 0.3236, 0.7958], ["Si", 0.6242, 0.9446, 0.9706], ["O", 0.3793, 0.9001, 0.3568], ["O", 0.3474, 0.7219, 0.9797], ["Si", 0.0296, 0.0881, 0.0483], ["Si", 0.5358, 0.6353, 0.4], ["In", 0.9015, 0.1362, 0.4008], ["O", 0.5178, 0.619, 0.9], ["Si", 0.8766, 0.8012, 0.5475], ["O", 0.6966, 0.3115, 0.2806], ["O", 0.0446, 0.1874, 0.329], ["O", 0.1504, 0.6743, 0.7118], ["O", 0.5623, 0.5417, 0.3059], ["O", 0.3042, 0.8277, 0.7335], ["O", 0.5384, 0.1644, 0.2075], ["O", 0.1061, 0.0614, 0.1533], ["O", 0.7005, 0.2712, 0.8254], ["O", 0.634, 0.7269, 0.3842], ["O", 0.6862, 0.6608, 0.7695], ["O", 0.0862, 0.114, 0.7642], ["O", 0.011, 0.8155, 0.5414], ["O", 0.1052, 0.861, 0.8099], ["Si", 0.8205, 0.3501, 0.5595], ["O", 0.4867, 0.5992, 0.1121], ["O", 0.6678, 0.4499, 0.9341], ["Si", 0.6893, 0.2001, 0.7101], ["Si", 0.7553, 0.5078, 0.0136], ["O", 0.4991, 0.3201, 0.8946], ["O", 0.7699, 0.4692, 0.521], ["O", 0.5401, 0.5868, 0.5217], ["O", 0.8169, 0.6272, 0.3073], ["O", 0.7447, 0.8124, 0.2135], ["O", 0.6194, 0.812, 0.9316], ["O", 0.6807, 0.2412, 0.0702], ["O", 0.0874, 0.1848, 0.9745], ["O", 0.0171, 0.978, 0.3395], ["O", 0.8471, 0.6951, 0.623], ["O", 0.4139, 0.6902, 0.3829], ["In", 0.0895, 0.8319, 0.3854], ["Si", 0.0502, 0.3459, 0.6649], ["O", 0.456, 0.9785, 0.6969], ["O", 0.8359, 0.7999, 0.4198], ["O", 0.5125, 0.7744, 0.7457], ["O", 0.2238, 0.05, 0.3306], ["Si", 0.9922, 0.9044, 0.8639], ["O", 0.1022, 0.4673, 0.6428], ["Si", 0.0399, 0.2059, 0.8511], ["In", 0.8217, 0.2503, 0.989], ["Si", 0.2967, 0.9558, 0.2685], ["In", 0.657, 0.5521, 0.6296], ["O", 0.14, 0.4328, 0.0214], ["O", 0.4098, 0.1788, 0.0402], ["O", 0.0406, 0.6941, 0.2917], ["O", 0.7224, 0.2735, 0.6053], ["In", 0.1572, 0.8457, 0.6397], ["O", 0.6949, 0.527, 0.133], ["O", 0.7794, 0.0584, 0.3246], ["Si", 0.6153, 0.2744, 0.1814], ["Si", 0.5644, 0.5111, 0.1755], ["O", 0.2074, 0.5119, 0.8316]]}, "structure_after_r2scan": {"lattice_angstrom": [[12.211, 0.024, 0.029], [0.024, 11.864, 0.052], [0.029, 0.052, 12.169]], "sites_fractional": [["In", 0.858, 0.6742, 0.7976], ["O", 0.5394, 0.9898, 0.0638], ["O", 0.9352, 0.6338, 0.1225], ["O", 0.6119, 0.4462, 0.7285], ["O", 0.2304, 0.7896, 0.4788], ["O", 0.0282, 0.9772, 0.972], ["In", 0.822, 0.7753, 0.0577], ["In", 0.0846, 0.7893, 0.1316], ["O", 0.9174, 0.3617, 0.6466], ["Si", 0.8612, 0.012, 0.6703], ["O", 0.0961, 0.2425, 0.5925], ["O", 0.9229, 0.9685, 0.7767], ["Si", 0.4015, 0.2414, 0.9169], ["Si", 0.4236, 0.847, 0.6819], ["O", 0.9059, 0.1258, 0.0872], ["O", 0.7887, 0.6295, 0.9633], ["O", 0.745, 0.9443, 0.0216], ["Si", 0.5818, 0.716, 0.84], ["O", 0.401, 0.1363, 0.8319], ["O", 0.1504, 0.0097, 0.5841], ["Si", 0.7503, 0.7494, 0.3288], ["In", 0.2239, 0.7397, 0.8688], ["O", 0.8668, 0.295, 0.4439], ["O", 0.9387, 0.8719, 0.1394], ["In", 0.0153, 0.5373, 0.0008], ["Si", 0.2437, 0.4357, 0.9413], ["O", 0.3491, 0.5016, 0.9877], ["O", 0.8199, 0.9045, 0.6038], ["O", 0.9929, 0.5618, 0.8214], ["O", 0.5356, 0.3804, 0.1541], ["O", 0.5632, 0.1645, 0.696], ["O", 0.9464, 0.0872, 0.5919], ["O", 0.2878, 0.311, 0.9085], ["O", 0.7595, 0.0853, 0.7072], ["Si", 0.5036, 0.0733, 0.7753], ["Si", 0.6132, 0.378, 0.8403], ["O", 0.2044, 0.8578, 0.2349], ["O", 0.9519, 0.4749, 0.2816], ["O", 0.9147, 0.7985, 0.9022], ["Si", 0.9405, 0.6062, 0.2549], ["Si", 0.423, 0.6136, 0.9956], ["O", 0.9071, 0.2011, 0.8573], ["Si", 0.1006, 0.0791, 0.2889], ["O", 0.5943, 0.0258, 0.8633], ["O", 0.4279, 0.8244, 0.5523], ["O", 0.8655, 0.4281, 0.0196], ["Si", 0.4656, 0.0885, 0.1205], ["In", 0.8007, 0.4225, 0.3334], ["O", 0.1154, 0.6925, 0.9982], ["O", 0.3646, 0.0159, 0.17], ["In", 0.8162, 0.9935, 0.1794], ["Si", 0.1102, 0.5534, 0.749], ["Si", 0.0798, 0.1103, 0.6311], ["Si", 0.3605, 0.7979, 0.4424], ["O", 0.0719, 0.3259, 0.7939], ["Si", 0.622, 0.9461, 0.9696], ["O", 0.3765, 0.8995, 0.3546], ["O", 0.3527, 0.7262, 0.9746], ["Si", 0.0291, 0.0892, 0.0493], ["Si", 0.5367, 0.6337, 0.4001], ["In", 0.9048, 0.1299, 0.4015], ["O", 0.5216, 0.6136, 0.9033], ["Si", 0.8753, 0.7937, 0.5482], ["O", 0.6945, 0.309, 0.2794], ["O", 0.0435, 0.1922, 0.3281], ["O", 0.1483, 0.6764, 0.7136], ["O", 0.5613, 0.539, 0.3059], ["O", 0.303, 0.828, 0.7319], ["O", 0.5348, 0.1611, 0.2093], ["O", 0.1037, 0.0632, 0.1547], ["O", 0.6986, 0.2679, 0.8244], ["O", 0.6303, 0.7299, 0.379], ["O", 0.6886, 0.6696, 0.7713], ["O", 0.0849, 0.1131, 0.7645], ["O", 0.0086, 0.8067, 0.5414], ["O", 0.1065, 0.8628, 0.8108], ["Si", 0.8222, 0.3497, 0.5561], ["O", 0.4861, 0.6007, 0.1132], ["O", 0.671, 0.4423, 0.9403], ["Si", 0.6893, 0.199, 0.7084], ["Si", 0.755, 0.5076, 0.0164], ["O", 0.4987, 0.3277, 0.8837], ["O", 0.7732, 0.4702, 0.5128], ["O", 0.5493, 0.5858, 0.5215], ["O", 0.815, 0.6287, 0.3056], ["O", 0.7438, 0.8174, 0.214], ["O", 0.6108, 0.8144, 0.9283], ["O", 0.682, 0.2287, 0.0742], ["O", 0.0859, 0.1862, 0.9728], ["O", 0.0221, 0.9801, 0.3454], ["O", 0.8429, 0.6832, 0.6226], ["O", 0.4138, 0.6863, 0.3868], ["In", 0.09, 0.8274, 0.3867], ["Si", 0.0484, 0.348, 0.6634], ["O", 0.4611, 0.9744, 0.6997], ["O", 0.8297, 0.799, 0.4237], ["O", 0.5062, 0.7623, 0.7425], ["O", 0.2254, 0.0552, 0.3271], ["Si", 0.9949, 0.9039, 0.8671], ["O", 0.1019, 0.4709, 0.6434], ["Si", 0.0376, 0.2063, 0.8505], ["In", 0.8181, 0.2509, 0.9869], ["Si", 0.2953, 0.9569, 0.2663], ["In", 0.6731, 0.5666, 0.6244], ["O", 0.1404, 0.43, 0.0222], ["O", 0.418, 0.1821, 0.0353], ["O", 0.0368, 0.6944, 0.2903], ["O", 0.7252, 0.274, 0.6052], ["In", 0.1562, 0.8425, 0.6395], ["O", 0.6939, 0.5284, 0.1344], ["O", 0.7808, 0.0579, 0.3249], ["Si", 0.6149, 0.2698, 0.1816], ["Si", 0.5643, 0.5109, 0.1759], ["O", 0.2069, 0.5146, 0.8341]]}, "run_times": ["r²SCAN and HSE06 on the channel in our DFT code, 2 runs (3 to 12 atoms): 8 to 30 s each on 16 vCPUs (AMD EPYC, Intel Xeon).", "melt, quench and vibrations of the glass with PET-MAD, 6 runs (114 atoms): 982 to 2,433 s each on 4 vCPUs (AMD EPYC, Intel Xeon).", "r²SCAN relaxation of the glass in our DFT code, 6 runs (114 atoms): 169 to 871 s each on 16 vCPUs (AMD EPYC).", "levels of the glass in our DFT code, once with HSE06 and twice with dielectric-dependent PBE0, 6 runs (114 atoms): 224 to 429 s each on 16 vCPUs (AMD EPYC, Intel Xeon).", "melt and quench of the film with PET-MAD, 16 runs (143 atoms): 878 to 2,647 s each on 4 vCPUs (AMD EPYC, Intel Xeon).", "relaxation of the sheet on the film with PET-MAD and D3, 16 runs (179 atoms): 324 to 629 s each on 4 vCPUs (AMD EPYC).", "r²SCAN+rVV10 relaxation of the stack in our DFT code, 16 runs (179 atoms): 56 to 141 s each on 16 vCPUs (AMD EPYC, Intel Xeon)."]}